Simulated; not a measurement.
{"formula": "SrMgPd2Zn2", "space_group": "P-3m1", "property": "electric field gradients and quadrupole couplings", "method": {"name": "r²SCAN", "program": "our DFT code", "known_error": "In our tests on 74 crystals, 83 quadrupole couplings of various elements lay typically 10% from the measured ones, and within 25% four times in five, though small ones can be far off."}, "notes": ["The gradients are for atoms at rest. Vzz is the tensor's principal value of largest size. A coupling is the size of eQVzz/h, for the isotope's tabulated quadrupole moment Q (Stone, IAEA, INDC(NDS)-0833, 2021).", "The gradient at Pd is what is left of large parts that cancel. In our repeats of gradients over 0.3 × 10²¹ V/m² that passed our other checks, our DFT code's and VASP's sizes differed by over a quarter at 3 of 36 sites of Pd and 12 of 55 of Pt."], "caution": "Some of these results are doubtful; see the notes after them.", "structure": {"cell": {"a": 4.398, "c": 7.226}, "sites": [["Sr", "1a", 0, 0, 0], ["Mg", "1b", 0, 0, 0.5], ["Pd", "2d", "1/3", "2/3", 0.3231], ["Zn", "2d", "1/3", "2/3", 0.6874]], "relaxed_in": "r²SCAN", "starting_structure": "a calculated one from the Alexandria database"}, "values": {"sites": {"Sr": {"Vzz_1e21_V_per_m2": -4.03, "asymmetry": 0.0, "isotope": "87Sr", "quadrupole_coupling_size_MHz": 29.7, "highest_NQR_line_MHz": 4.95}, "Mg": {"Vzz_1e21_V_per_m2": 0.87, "asymmetry": 0.0, "isotope": "25Mg", "quadrupole_coupling_size_MHz": 4.19, "highest_NQR_line_MHz": 1.26}, "Pd": {"Vzz_1e21_V_per_m2": 2.16, "asymmetry": 0.0, "isotope": "105Pd", "quadrupole_coupling_size_MHz": 34.4, "highest_NQR_line_MHz": 10.3}, "Zn": {"Vzz_1e21_V_per_m2": 4.41, "asymmetry": 0.0, "Vzz_axis": "along c (towards a neighbouring Pd)", "isotope": "67Zn", "quadrupole_coupling_size_MHz": 13.0, "highest_NQR_line_MHz": 3.9}}}, "ground_state": {"method": "r²SCAN", "program": "our DFT code", "energy_above_hull_meV_per_atom": 17, "magnetic_order": "none"}, "notes_on_the_results": {"notes": ["At Sr, Mg and Pd, a coarser mesh of k-points may change the gradient by up to a quarter, or by 0.04 × 10²¹ V/m² where it is small."]}, "run_times": {"this_property": ["Our DFT code, r²SCAN single point with electric field gradients (6 atoms, 3,600 k-points): 13 s on 16 vCPUs (AMD EPYC).", "Our DFT code, r²SCAN single point with electric field gradients (6 atoms, 1,944 k-points): 19 s on 4 vCPUs (AMD EPYC).", "Together these used 4.7 vCPU-minutes."]}}